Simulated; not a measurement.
{"formula": "Cu2SnS3", "space_group": "Cc", "property": "Seebeck coefficient against doping and temperature", "of": {"carriers": "holes"}, "method": {"name": "Boltzmann equation at a constant relaxation time, on r²SCAN's bands with spin–orbit coupling", "program": "The DFT code and BoltzTraP2 26.3.1", "known_error": "In our tests on six undoped semimetals at 300 K, it had the wrong sign in four, and missed the measured coefficients by 9 to 177 μV/K. In later tests with the DFT code on ScAs and WSi₂, whose bands overlap by over 1 eV, it had the right signs, and missed their small coefficients by up to 7 μV/K. In our tests on 18 doped crystals with gaps under 1 eV in r²SCAN, it missed 76 measured coefficients by 24 μV/K in the median, and nine in ten by under 100."}, "notes": ["BoltzTraP2 interpolated the bands from 433 k-points that symmetry leaves distinct, and misses further points near the edges by about 2 meV.", "The undoped values hang on the gap, and the coefficient above all on the assumption that electrons and holes have the same relaxation time.", "Each mass is that of one parabolic band with as many holes and the same conductivity or Seebeck coefficient. Those are of the holes alone, and count the undoped crystal's own among them.", "The values without an axis are for grains of all orientations side by side. In so low a symmetry the axes are the conductivity's principal ones, which are found anew at each doping and temperature.", "While one sign of carrier conducts, the coefficient depends on how the relaxation time changes with energy, and not on its length. The second set of values has scattering in proportion to the density of states, which in doped crystals missed measurements by more, nearly always falling short, and sometimes had the wrong sign.", "Doping only moves the Fermi level in the static crystal's bands, which is crude at 10²¹ per cm³. Phonon drag and polarons are left out, and whether the crystal can be so doped or so heated isn't calculated.", "The remaining notes are on the crystal's structure and ground state.", "r²SCAN puts Cu's and Ag's filled d levels too high, so such a compound's gap is typically 0.6 to 1.1 eV too narrow, and can close."], "caution": "Some of these results are doubtful; see the notes after them.", "structure": {"cell": {"a": 6.642, "b": 11.503, "c": 6.664, "beta": 109.65}, "sites": [["Cu", "4a", 0, 0.0816, 0], ["Cu", "4a", 0.0091, 0.2478, 0.4991], ["Sn", "4a", 0.0205, 0.4071, 0.0164], ["S", "4a", 0.3707, 0.0904, 0.1166], ["S", "4a", 0.3752, 0.2608, 0.6348], ["S", "4a", 0.4056, 0.4154, 0.135]], "relaxed_in": "r²SCAN", "starting_structure": "a measured one from the Crystallography Open Database"}, "values": {"net_doping_per_cm3": [1e+18, 1e+19, 1e+20, 1e+21], "seebeck_coefficient_microvolt_per_K": {"300 K": [-7, 118, 143, 67], "600 K": [-14, 25, 194, 115], "900 K": [-20, -4, 132, 147]}, "seebeck_coefficient_with_scattering_by_density_of_states_microvolt_per_K": {"300 K": [-88, -119, -29, 27], "600 K": [-52, -64, -110, 14], "900 K": [-36, -41, -74, -42]}, "seebeck_coefficient_by_axis_microvolt_per_K": {"best conducting": {"300 K": [52, 162, 134, 54], "600 K": [43, 85, 195, 98], "900 K": [19, 39, 161, 132]}, "second": {"300 K": [-71, 39, 159, 80], "600 K": [-58, -29, 185, 130], "900 K": [-44, -31, 101, 157]}, "third": {"300 K": [-77, 41, 173, 86], "600 K": [-68, -35, 200, 140], "900 K": [-59, -47, 101, 171]}}, "conductivity_over_relaxation_time_1e18_per_ohm_m_s": {"300 K": [0.86, 0.92, 4.1, 28], "600 K": [2.3, 2.2, 3.9, 26], "900 K": [4.4, 4.4, 4.9, 24]}, "conductivity_over_relaxation_time_by_axis_1e18_per_ohm_m_s": {"best conducting": {"300 K": [1.4, 1.8, 8.8, 46], "600 K": [3.2, 3.3, 7.2, 42], "900 K": [5.9, 5.9, 7.7, 37]}, "second": {"300 K": [0.68, 0.57, 2.0, 20], "600 K": [2.1, 1.9, 2.4, 19], "900 K": [3.8, 3.7, 3.7, 17]}, "third": {"300 K": [0.52, 0.42, 1.6, 18], "600 K": [1.7, 1.6, 2.1, 17], "900 K": [3.6, 3.5, 3.4, 17]}}, "undoped_seebeck_coefficient_microvolt_per_K": {"300 K": -24, "600 K": -18, "900 K": -22}, "undoped_seebeck_coefficient_with_scattering_by_density_of_states_microvolt_per_K": {"300 K": -82, "600 K": -51, "900 K": -36}, "undoped_seebeck_coefficient_by_axis_microvolt_per_K": {"best conducting": {"300 K": 32, "600 K": 38, "900 K": 17}, "second": {"300 K": -81, "600 K": -61, "900 K": -45}, "third": {"300 K": -87, "600 K": -71, "900 K": -61}}, "undoped_conductivity_over_relaxation_time_1e18_per_ohm_m_s": {"300 K": 0.88, "600 K": 2.3, "900 K": 4.5}, "undoped_conductivity_over_relaxation_time_by_axis_1e18_per_ohm_m_s": {"best conducting": {"300 K": 1.4, "600 K": 3.2, "900 K": 5.9}, "second": {"300 K": 0.72, "600 K": 2.1, "900 K": 3.8}, "third": {"300 K": 0.55, "600 K": 1.8, "900 K": 3.6}}, "undoped_carriers_of_each_sign_per_cm3": {"300 K": 3.6e+18, "600 K": 1.5e+19, "900 K": 4.3e+19}, "fermi_level_below_the_valence_band_top_eV": {"300 K": [-0.05, -0.02, 0.05, 0.2], "600 K": [-0.1, -0.08, 0.0, 0.18], "900 K": [-0.14, -0.13, -0.06, 0.15]}, "conductivity_mass_in_electron_masses": {"300 K": [0.55, 0.56, 0.69, 1.0], "600 K": [0.8, 0.8, 0.85, 1.1], "900 K": [1.0, 1.0, 1.0, 1.2]}, "seebeck_mass_in_electron_masses": {"300 K": [1.1, 1.1, 1.3, 2.3], "600 K": [1.6, 1.6, 1.7, 2.2], "900 K": [1.9, 1.9, 1.9, 2.1]}, "highest_power_factor_over_relaxation_time_1e10_W_per_m_K2_s": {"300 K": 13, "600 K": 35, "900 K": 51}, "doping_at_that_power_factor_per_cm3": {"300 K": 9e+20, "600 K": 9e+20, "900 K": 1e+21}, "seebeck_coefficient_at_that_power_factor_microvolt_per_K": {"300 K": 72, "600 K": 123, "900 K": 147}, "with_a_coefficient_of_at_least_100_microvolt_per_K": {"highest_power_factor_over_relaxation_time_1e10_W_per_m_K2_s": {"300 K": 11}, "doping_at_that_power_factor_per_cm3": {"300 K": 3e+20}, "seebeck_coefficient_at_that_power_factor_microvolt_per_K": {"300 K": 100}}, "gap_of_these_bands_eV": 0.01}, "ground_state": {"method": "r²SCAN", "program": "dft", "energy_above_hull_meV_per_atom": 19, "magnetic_order": "none"}, "notes_on_the_results": {"notes": ["The undoped crystal's own electrons and holes change the coefficient by 10 μV/K or more up to 10¹⁹ per cm³ at 300 K, up to 10²⁰ at 600 K and up to 10²⁰ at 900 K, and the second set's often at heavier doping and lower temperature too. Those values, of which some even have their sign reversed, hang on the gap, and on giving electrons and holes the same relaxation time. r²SCAN usually makes a gap too narrow. HSE06 gives these bands a gap of 0.57 eV.", "The bands have next to no gap or overlap, against a gap or overlap of under 0.05 eV without spin–orbit coupling. A narrow gap or an overlap can change much with the method, and these results with it.", "Within 0.3 eV of their top, the valence bands have maxima at a point near k = (0, 0.08, 0) (one valley, with one spin) and at a point near k = (0, 0.14, 0) (one valley, with one spin, 0.02 eV lower). Here k is in the reciprocal axes of the conventional cell. Valleys with a barrier of under 15 meV between them count as one. Where the coupling parts the spins, a valley that is named for a point may lie beside it.", "If the real crystal has a gap, even HSE06 may leave it too narrow or closed, since the structure was relaxed without one, which can move the bonds that set it.", "The highest power factor is sought among the dopings of 10¹⁷ to 10²¹ per cm³ that give the coefficient the carriers' own sign, and leave the Fermi level within 0.5 eV of the gap. At 900 K it is still rising at one of those limits. At 300 K its coefficient is under 100 μV/K in size, so the carriers' own conduction of heat would leave a poor thermoelectric."]}, "run_times": {"this_property": ["r²SCAN+SOC single point with band energies, 4 runs (12 atoms, 240 k-points): from 2.2 min (bands at 26 k-points) to 8.5 min (bands at 186 k-points) on 16 vCPUs (AMD EPYC), summing to 18 min.", "BoltzTraP2, band interpolation and Boltzmann transport (12 atoms, 16 bands, 433 irreducible k-points): 30 s on 4 vCPUs (Intel Xeon).", "BoltzTraP2, band interpolation and search for valleys (12 atoms, 16 bands, 433 irreducible k-points): 24 s on 4 vCPUs (Intel Xeon).", "Together these used 5.0 vCPU-hours."]}}